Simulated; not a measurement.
{"formula": "Sr2Ir5B4", "space_group": "Fmmm", "property": "surface energy and work function", "of": {"face": "(1 1 1)", "terminations": ["Ir, with Sr at 0.64 Å beneath it as cut", "Sr, with B at 0.29 Å beneath it as cut"]}, "method": {"name": "r²SCAN on a slab", "program": "dft", "known_error": "In our r²SCAN tests, work functions were 0.2 eV too low on average and up to 0.7 (37 faces of 16 crystals), and five elements' mean surface energies within 21% of measurement; compounds' are untested."}, "notes": ["The surface stress is rough: in our test on one face of a metal, it went from 0.8 to 1.9 N/m with the mesh and the thickness.", "The slab's two sides differ, so its energy and stress are their means, and any pair of numbers is in the order of the terminations.", "The slab is bare and stoichiometric. A learned potential (PET-OMat) chose its cut and starting positions, from which r²SCAN relaxed it, with its middle held. A reconstruction may have been missed, and no other thickness was tried.", "The values leave out spin–orbit coupling."], "values": {"mean_surface_energy_J_per_m2": 1.92, "work_function_eV": [3.56, 2.74], "mean_tensile_surface_stress_averaged_over_directions_N_per_m": 1.8, "outer_atoms_move_out_from_slab_middle_A": [{"Ir": -0.2}, {"Sr": 0.1}]}, "structure": {"cell": {"a": 5.563, "b": 10.104, "c": 11.3}, "sites": [["Sr", "8i", 0, 0, 0.3577], ["Ir", "4a", 0, 0, 0], ["Ir", "8e", 0.25, 0.25, 0], ["Ir", "8f", 0.25, 0.25, 0.25], ["B", "16m", 0, 0.1622, 0.1296]], "relaxed_in": "r²SCAN", "starting_structure": "a calculated one, made by putting other elements into a structure from the Materials Project or the Crystallography Open Database and relaxing it with the learned potential PET-OMat", "slab": {"atoms": 33, "thickness_A": 13.4, "surface_cell": {"a": 5.77, "b": 6.3, "gamma": 77.7}}}, "ground_state": {"method": "r²SCAN", "program": "dft", "energy_above_hull_meV_per_atom": 13, "magnetic_order": "none"}, "notes_on_the_results": {"notes": ["The cut breaks 22.5 Sr–Ir (3.13 to 3.30 Å), 11.3 Ir–B (2.14 to 2.21 Å), 11.3 Ir–Ir (2.78 to 2.88 Å), 11.3 Sr–B (3.23 Å) and 5.6 Sr–Sr (3.22 to 3.70 Å) bonds per nm², besides 5.6 Sr–B (3.42 Å) contacts, for the two new faces together.", "Another cut of this face gives 1.89 J/m²."]}, "run_times": {"this_property": ["The learned potential PET-OMat, first guess at the structure, which DFT may not use (11 atoms): 8 s on 4 vCPUs (Intel Xeon).", "The learned potential PET-OMat, screening and relaxations of candidate slabs, 3 runs (at most 112 atoms): from 68 s (1 face) to 7.4 min (13 faces) on 16 vCPUs (AMD EPYC), summing to 10 min.", "r²SCAN relaxation in a fixed cell, 5 runs (cell with vacuum): from 30 s (22 atoms, 49 k-points, 5 steps) to 3.3 min (66 atoms, 24 k-points, 7 steps) on 16 vCPUs (Intel Xeon), summing to 9.3 min.", "r²SCAN single point, 10 runs: from 22 s (11 atoms, 1,200 k-points) to 4.0 min (66 atoms, 54 k-points, cell with vacuum) on 16 vCPUs (Intel Xeon), summing to 17 min.", "Together these used 9.8 vCPU-hours.", "These runs were for 5 cuts of its faces together."]}}